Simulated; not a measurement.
{"property": "capture of carriers at a defect's level", "host": "θ-Al₂O₃", "formula": "Al2O3", "space_group": "C2/m", "defect": "a vacancy of Al", "symbol": "v_Al", "level": "(0/-1)", "lies_on": "site 1 of Al's 2 kinds (4 O at a mean 1.77 Å in the crystal)", "series": ["Capture at the levels of v_Al in θ-Al₂O₃", "Capture at the (0/-1) level of v_Al in θ-Al₂O₃, alone and with a neighbouring defect", "Capture at the (0/-1) level of defects on a site of Al in θ-Al₂O₃", "Capture at the (0/-1) level of a vacancy on a cation's site, in several hosts"], "method": "Every value is calculated by DFT, and not measured, in our plane-wave PAW DFT code. Each is under its method's name: the screened hybrid HSE06; DD-r²SCAN, which is r²SCAN with a share of 1/ε∞ = 0.332 of unscreened exact exchange; the middle-range hybrid HISS; or plain r²SCAN, whose gap is too narrow. The cell has 190 sites, on r²SCAN's lattice, with one mean-value k-point and smooth cutoffs centred on 510 eV (HSE06 and HISS) and 540 eV (DD-r²SCAN and r²SCAN). Each charge's start came from a search of many sites, shapes and spins in r²SCAN and HSE06, on an earlier build. HSE06 relaxed those starts. To find two states that a downhill path joins, one charge's structure is then given the other charge and relaxed. Each method relaxed both states at those spins, and followed each along the line through the minima, with closed shells kept unpolarised. Lower electronic states were searched for at both minima's structures, and not at the other points. The points take a looser SCF tolerance than the default, which moved a test's energy by under 0.2 meV. Where the carrier leaves its orbital on the defect, the difference of the two curves is extended as a straight line. Levels have Kumagai and Oba's correction (Phys. Rev. B 89, 195205), and count from that method's own band edges. The ions beyond the cell are added, as a second vibration that a point charge displaces, to the relaxation energies, Huang–Rhys factors, light, barriers and cross-sections. Cross-sections follow Alkauskas, Yan and Van de Walle (Phys. Rev. B 90, 075202), on each method's anharmonic curves. All take HSE06's electron–phonon coupling with the bands within 26 meV of the edge, uncorrected for the cell's charge, and a point charge's Sommerfeld factor at HSE06's harmonic mean mass. That analysis is by our own code. There is no spin–orbit coupling, dispersion term, vibrational entropy or narrowing of the gap by vibrations.", "lab_check": {"result": "This kind missed most of the marks that were set before it was compared with measurements. Only its levels passed. The figures are HSE06's, mostly for Si, Ge and GaN, and no gate oxide or silicon nitride was checked.", "levels": "Passed in HSE06 and DD-r²SCAN, and missed in the other two. 55 of 57 were found, and missed by 0.13 eV on average (10% of the gap), and by up to 0.67. DD-r²SCAN's missed by 0.13, HISS's by 0.18 and r²SCAN's by 0.28. Differences within a host missed by 0.14 eV, which is 90% of their mean size, though those over 0.2 eV had the right sign in 93% of pairs. The only three in oxides (Ga₂O₃ and ZnO) were all about 0.4 eV too shallow (34 to 71% of their depth). HSE06's gaps of GaN and AlN are 8% too narrow, and the other hybrids' 5 to 16% too wide. Oxides' gaps may be further off.", "relaxation_energies": "Missed. 20 were too large by 0.17 eV on average (53% of the measured mean), as an offset and not a factor, and the other hybrids' were larger still. In GaN about 0.07 eV of that comes from how the measured ones are defined. Changes within a host were good to 28%, and those over 0.1 eV had the right sign in 96% of pairs. Ten phonon energies were 37% too low, largely as they leave out the ions beyond the cell.", "light": "Missed. All 16 energies were too low, by 0.45 eV on average (17%; DD-r²SCAN's missed by 12% and HISS's by 11%) and by up to 1.3 in ZnO, though changes over 0.2 eV within a host all had the right sign. Ten widths in GaN were within 11% on average, but their order was unreliable.", "cross_sections": "Missed badly. 30 of 44 got a value. The 16 that release under three times their relaxation energy were off by a median factor of 10, and by up to 10⁵. The other 14 were off by a median factor of about 6,000, and by up to 10¹⁰ or more, nearly all too low, as were all 7 at attractive centres.", "barriers": "Missed. The cross-sections' own had a value for only 11, which missed by 0.02 eV on average, or as much as their size. Of the 16 classical barriers on the curves, 8 were under 0.1 eV, and the rest were 0.12 to 2.3 eV. So a high barrier or a small cross-section here doesn't show that the real capture is slow."}, "known_error": "A random sample, of 69 levels of 25 defects, was repeated in HSE06 in a cell about twice as large, at one k-point. In gaps over 2 eV the levels moved by 0.3% of the gap on average, the relaxation energies by 1.5% of their mean and the barriers by 5% of theirs. In narrower gaps those were 1.3%, 7% and 27%, the last mostly in a few cases. Cross-sections typically moved under twofold, but at worst by over 10⁵ (in Ge). By the later, fuller set of those repeats, about one in nine distances between the minima, and one in seven Huang–Rhys factors, moved by 10% or more. Searching 26 crossings in all coordinates changed their barriers by about 20% of their mean, and lowered 5 by over 0.1 eV. In a small cell, VASP's HSE06 repeated 172 sums of the two relaxation energies to 0.3% of their mean in the wider gaps, and to 0.5% in the narrower. In one more it ended in another electronic state, and was 55% higher. A barrier that rests on an extended curve is rough. Searching 61 defects again, with three times the random moves, found a lower state at 7 of their 183 stable charges (4%).", "definitions": "Q is the mass-weighted distance along the straight line from the higher charge's minimum (x = 0) to the lower's (x = 1). A charge's relaxation energy is its energy at the other's structure above its own minimum. Its phonon energy is from the cell's curvature along Q about that minimum, and its Huang–Rhys factor counts the phonons in its relaxation. A barrier on the curves is the least classical energy at which the two states meet, with the carrier at its band's edge. Tunnelling or a crossing off the line can make a real activation energy far lower, and a repulsive centre's field adds to it. Marcus's is (released − λ)²/4λ, for the mean relaxation energy λ, where the two are within twofold. A capture is inverted if it releases more than the final charge's relaxation energy. Light's energies are vertical ones, between the level and that band's edge. They're given where they lie in the gap and both charges keep the carrier on the defect, and don't show that it glows. A width is at half height, for a Gaussian. It takes one vibration along the line for all those in the cell, and so is narrower than they would give wherever soft and stiff ones both take part. A cross-section is for direct capture by many phonons alone, into one final structure, and is the coefficient over √(3kT/m), with the density-of-states mass. It leaves out capture through excited or hydrogen-like states, other vibrations, Auger capture and light, so a real one can be far larger. The carrier is taken to be in its band, though many oxides trap holes by themselves. A host's atom between the sites, with an empty site beside it, has sometimes just swung aside by about 1 Å, with its bonds whole. A small v is a vacancy.", "notes_with_values_in_HSE06_unless_they_name_another_method": ["Some of these results are doubtful; see the notes after them."], "band_gap_eV": {"HSE06": 6.58, "DD-r²SCAN": 8.65, "HISS": 7.84, "r²SCAN": 5.57}, "level_above_valence_band_eV": {"HSE06": 1.18, "DD-r²SCAN": 2.25, "HISS": 1.65, "r²SCAN": 0.46}, "distance_between_the_minima_u½Å": {"HSE06": 1.71, "DD-r²SCAN": 1.78, "HISS": 1.79, "r²SCAN": 1.42}, "longest_move_of_an_atom_Å": {"HSE06": 0.18, "DD-r²SCAN": 0.2, "HISS": 0.2, "r²SCAN": 0.14}, "part_of_each_relaxation_energy_from_ions_beyond_the_cell_eV": 0.37, "states": [{"charge": 0, "net_spin_μB": 3, "structure_in_HSE06": "One Al lies between the sites, with 6 O at 1.82 to 1.95 Å. A 4-fold site of Al is empty, 1.75 Å from the Al. A 4-fold site of Al is empty, 1.75 Å from the Al. The two empty sites are 3.49 Å apart.", "relaxation_is_a_rough_one_from_an_extended_curve_in": "HSE06 and r²SCAN", "relaxation_energy_eV": {"HSE06": 1.22, "DD-r²SCAN": 1.46, "HISS": 1.45, "r²SCAN": 0.87}, "phonon_energy_meV": {"HSE06": 54, "DD-r²SCAN": 57, "HISS": 57, "r²SCAN": 46}, "Huang_Rhys_factor": {"HSE06": 19.0, "DD-r²SCAN": 23.0, "HISS": 23.0, "r²SCAN": 14.0}}, {"charge": -1, "net_spin_μB": 2, "structure_in_HSE06": "One Al lies between the sites, with 6 O at 1.89 to 1.96 Å. A 4-fold site of Al is empty, 1.74 Å from the Al. A 4-fold site of Al is empty, 1.74 Å from the Al. The two empty sites are 3.49 Å apart.", "relaxation_energy_eV": {"HSE06": 1.53, "DD-r²SCAN": 1.81, "HISS": 1.83, "r²SCAN": 1.02}, "phonon_energy_meV": {"HSE06": 59, "DD-r²SCAN": 61, "HISS": 60, "r²SCAN": 57}, "Huang_Rhys_factor": {"HSE06": 23.0, "DD-r²SCAN": 27.0, "HISS": 28.0, "r²SCAN": 15.0}}], "electron_capture": {"reaction": "v_Al(0) + e⁻ → v_Al(-1)", "centre": "neutral", "energy_released_eV": {"HSE06": 5.4, "DD-r²SCAN": 6.4, "HISS": 6.19, "r²SCAN": 5.11}, "barrier_rests_on_an_extended_curve_in": "HSE06, DD-r²SCAN, HISS and r²SCAN", "barrier_on_the_curves_eV": {"HSE06": "over 2.5", "DD-r²SCAN": "over 2.5", "HISS": "over 2.5", "r²SCAN": "over 2.5"}, "Marcus's_barrier_eV": {"HSE06": "over 2.5", "DD-r²SCAN": "over 2.5", "HISS": "over 2.5", "r²SCAN": "over 2.5"}, "emitted_light_eV": {"HSE06": 3.88, "DD-r²SCAN": 4.59, "HISS": 4.36, "r²SCAN": 4.09}, "its_width_at_0_K_eV": {"HSE06": 0.72, "DD-r²SCAN": 0.88, "HISS": 0.88, "r²SCAN": 0.61}, "absorbed_light_that_frees_the_carrier_eV": {"DD-r²SCAN": 7.87, "HISS": 7.64}, "doubts_on_the_cross_section": "In HSE06 the capture releases over three times its relaxation energy, where one vibration gives far too little, and other routes usually take over. The coupling along the line is very weak, as it is where symmetry forbids it, so other vibrations, or a band just past the edge, may carry the capture.", "direct_multiphonon_cross_section_at_300_K_cm²": {"HSE06": "under 1e-24", "DD-r²SCAN": "under 1e-24", "HISS": "under 1e-24", "r²SCAN": "under 1e-24"}, "in_HSE06": {"coupling_eV_per_u½Å": 0.0005, "coupling_taken_at": "v_Al(0)", "Sommerfeld_factor_at_300_K": 1.0}}, "hole_capture": {"reaction": "v_Al(-1) + h⁺ → v_Al(0)", "centre": "attractive", "energy_released_eV": {"HSE06": 1.18, "DD-r²SCAN": 2.25, "HISS": 1.65, "r²SCAN": 0.46}, "barrier_rests_on_an_extended_curve_in": "HSE06, DD-r²SCAN, HISS and r²SCAN", "barrier_on_the_curves_eV": {"HSE06": 0.0, "HISS": 0.01, "r²SCAN": 0.05}, "Marcus's_barrier_eV": {"HSE06": 0.01, "DD-r²SCAN": 0.06, "HISS": 0.0, "r²SCAN": 0.06}, "emitted_light_eV": {"DD-r²SCAN": 0.79, "HISS": 0.19}, "absorbed_light_that_frees_the_carrier_eV": {"HSE06": 2.7, "DD-r²SCAN": 4.06, "HISS": 3.48, "r²SCAN": 1.48}, "doubts_on_the_cross_section": "A value over 6.5e-15 cm² passes what s-wave scattering allows at 300 K, so it only shows that the capture is very fast.", "direct_multiphonon_cross_section_at_300_K_cm²": {"HSE06": 4.2e-13, "DD-r²SCAN": 3.2e-14, "HISS": 3.9e-13, "r²SCAN": 7.1e-14}, "its_range_among_the_hybrids_in_decades": 1.1, "in_HSE06": {"coupling_eV_per_u½Å": 0.027, "coupling_taken_at": "v_Al(0)", "Sommerfeld_factor_at_300_K": 39.0, "coefficient_at_300_K_cm³_per_s": 1.9e-06, "cross_section_cm²": {"150 K": 8.8e-13, "450 K": 2.5e-13}, "its_activation_energy_near_300_K_eV": -0.03}}, "agreement_between_methods": {"the_level_lies": {"in the gap's lower half": "HSE06, DD-r²SCAN, HISS and r²SCAN"}, "the_lower_barrier_on_the_curves_is": {"the hole's": "HSE06, DD-r²SCAN, HISS and r²SCAN"}, "the_electron's_capture_is": {"inverted": "HSE06, DD-r²SCAN, HISS and r²SCAN"}, "the_hole's_capture_is": {"not inverted": "HSE06 and r²SCAN", "inverted": "DD-r²SCAN and HISS"}, "range_of_λ_among_the_hybrids_as_percent_of_its_mean": 17}, "atoms_in_HSE06": {"orbital_that_takes_the_carrier": "By Löwdin's projections at x = 0.5 and one k-point, which can make like atoms differ, it has 41% on O4 (mostly p) and 40% on O3 (mostly p), and 1% on the half of the atoms that is furthest from the defect.", "bonds_and_near_distances_that_change_most_Å_from_0_to_-1": ["O3–O4 2.24 → 2.58", "O4–Al5 1.933 → 1.831", "Al4–O3 1.930 → 1.831", "O6–O3 3.069 → 2.977", "O5–O4 3.061 → 2.970", "O7–O4 2.782 → 2.866", "O1–Al1 1.822 → 1.891", "O2–Al1 1.821 → 1.889", "Al3–O4 1.795 → 1.738", "Al2–O3 1.792 → 1.736"], "shortest_distances_between_a_vacancy's_neighbours_Å": ["O–O 2.83 → 2.76 (2.91 in the perfect crystal)", "O–O 2.83 → 2.76 (2.91 in the perfect crystal)", "O–O 2.78 → 2.86 (2.83 in the perfect crystal)", "O–O 2.78 → 2.87 (2.83 in the perfect crystal)", "O–O 2.86 → 2.86 (2.83 in the perfect crystal)", "O–O 2.87 → 2.87 (2.83 in the perfect crystal)"], "columns": "atom | place at x = 0, in Å from the defect's middle | move to x = 1, in Å | moments at x = 0 and 1, in μB | Bader charges likewise", "nearest_atoms": ["Al1 | 0.00 -0.08 0.00 | 0.00 0.12 0.00 | 0.01 0.00 | 2.60 2.60", "O1 | -0.34 -1.35 1.26 | 0.00 0.01 -0.02 | 0.02 0.01 | -1.70 -1.70", "O2 | 0.34 -1.35 -1.26 | 0.00 0.01 0.02 | 0.02 0.01 | -1.70 -1.70", "O3 | -0.28 1.47 1.08 | -0.06 -0.05 0.17 | 0.45 0.01 | -1.33 -1.70", "O4 | 0.28 1.48 -1.08 | 0.06 -0.05 -0.16 | 0.46 0.01 | -1.32 -1.70", "O5 | -1.11 0.05 -3.40 | -0.03 0.00 -0.02 | 0.84 0.83 | -0.93 -0.94", "O6 | 1.11 0.03 3.40 | 0.03 0.00 0.02 | 0.84 0.83 | -0.93 -0.94", "O7 | -1.93 0.04 -0.21 | -0.01 0.01 0.00 | 0.00 0.00 | -1.72 -1.72", "O8 | 1.94 0.04 0.21 | 0.01 0.01 0.00 | 0.00 0.00 | -1.72 -1.72", "Al2 | 0.71 2.88 1.58 | -0.06 -0.07 0.00 | 0.01 0.00 | 2.57 2.57", "Al3 | -0.71 2.88 -1.59 | 0.06 -0.07 0.00 | 0.01 0.00 | 2.57 2.57", "Al4 | -2.21 1.48 1.00 | 0.05 -0.01 0.04 | 0.01 0.00 | 2.59 2.59", "Al5 | 2.21 1.48 -1.01 | -0.05 -0.01 -0.04 | 0.01 0.00 | 2.59 2.59"]}, "curves_in_HSE06": {"columns": "x | Q in u½Å | the cell's energy in eV above its own minimum, of v_Al(0) | of v_Al(-1). Brackets mark a point that the curve leaves out, as one charge's electrons are changing their state there or before it, and a dash one that wasn't obtained.", "points": ["-1.44 | -2.47 | 2.634 | –", "-1.09 | -1.87 | 1.425 | –", "-0.74 | -1.27 | 0.619 | (2.529)", "-0.38 | -0.65 | 0.156 | (1.887)", "0.00 | 0.00 | 0.000 | 1.160", "0.25 | 0.43 | 0.062 | 0.675", "0.50 | 0.86 | 0.236 | 0.302", "0.75 | 1.28 | 0.496 | 0.075", "1.00 | 1.71 | (0.745) | 0.000", "1.34 | 2.29 | (0.927) | 0.138", "1.71 | 2.93 | – | 0.597", "2.09 | 3.58 | – | 1.396", "2.50 | 4.27 | – | 2.595"]}, "host_crystal": {"primitive_cell_Å": ["0.0000 2.9100 0.0000", "-1.3533 0.0000 5.4554", "5.9045 -1.4550 -0.0128"], "supercell_matrix": [[4, -1, 0], [1, -1, -2], [3, 2, 1]], "nearest_image_Å": 12.9, "means_over_directions_in_r²SCAN": {"optical_permittivity": 3.01, "static_permittivity": 8.41, "mean_longitudinal_optical_phonon_meV": 105}, "masses_of_one_band_and_valley_in_HSE06": {"electron": {"density_of_states": 0.38, "harmonic_mean": 0.38}, "hole": {"density_of_states": 6.6, "harmonic_mean": 4.1}}}, "notes_on_the_results": {"notes_with_values_in_HSE06_unless_they_name_another_method": ["In the search for starts v_Al(0) had another spin within 0.1 eV, so its spin is undecided."]}, "run_times": ["HSE06 relaxation and search for lower electronic states in our DFT code, 3 runs (189 atoms): 24 to 30 s each on one H100.", "HSE06 in our DFT code: both charges' relaxations, the points of both curves, and the searches for lower electronic states (189 atoms): 203 s on one H100.", "HSE06 relaxation of the perfect supercell, and band edges in the primitive cell, in our DFT code (190 atoms): 13 s on one H100.", "HSE06 electron–phonon couplings with the band edges in our DFT code (189 atoms): 87 s on one H100.", "DD-r²SCAN in our DFT code: both charges' relaxations, the points of both curves, and the searches for lower electronic states (189 atoms): 270 s on one H100.", "DD-r²SCAN relaxation of the perfect supercell, and band edges in the primitive cell, in our DFT code (190 atoms): 14 s on one H100.", "HISS in our DFT code: both charges' relaxations, the points of both curves, and the searches for lower electronic states (189 atoms): 232 s on one H100.", "HISS relaxation of the perfect supercell, and band edges in the primitive cell, in our DFT code (190 atoms): 23 s on one H100.", "r²SCAN in our DFT code: both charges' relaxations, the points of both curves, and the searches for lower electronic states (189 atoms): 1,142 s on 32 vCPUs (Intel Xeon).", "r²SCAN relaxation of the perfect supercell, and band edges in the primitive cell, in our DFT code (190 atoms): 19 s on 32 vCPUs (AMD EPYC)."]}